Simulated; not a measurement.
{"formula": "MgPdIn4", "space_group": "Cmcm", "property": "plasma frequency and Fermi velocity", "method": {"name": "r²SCAN", "program": "The DFT code and BoltzTraP2 26.3.1", "known_error": "In our tests on 28 metals, its plasma frequencies missed the measured ones by 13% in the median and were mostly too high, most of all in the magnets Fe and FeSn, at 1.7 and 2.6 times the measured."}, "notes": ["BoltzTraP2 interpolated the bands from 918 irreducible k-points. The sums over the Fermi surface are at 300 K, without spin–orbit coupling. The plasma frequency is Drude's, unscreened. All electrons are taken to have one mean free path λ, which isn't calculated. Correlations that make electrons heavier are left out."], "caution": "The crystal's structure or ground state is in some doubt; see the notes after the results.", "structure": {"cell": {"a": 4.216, "b": 15.403, "c": 8.408}, "sites": [["Mg", "4c", 0, 0.3639, 0.25], ["Pd", "4c", 0, 0.7424, 0.25], ["In", "4a", 0, 0, 0], ["In", "4c", 0, 0.5611, 0.25], ["In", "8f", 0, 0.1851, 0.0532]], "relaxed_in": "r²SCAN", "starting_structure": "a guess, made by putting other elements into another crystal's structure, and relaxing or resizing it with learned potentials"}, "values": {"plasma_frequency_eV": 4.92, "rms_fermi_velocity_1e5_m_per_s": 8.86, "resistivity_times_mean_free_path_1e-16_ohm_m2": 19.1, "lowest_plasma_frequency_eV": 4.08, "highest_plasma_frequency_eV": 5.82, "resistivity_times_mean_free_path_along_best_axis_1e-16_ohm_m2": 14.5, "resistivity_times_mean_free_path_along_worst_axis_1e-16_ohm_m2": 26.2}, "ground_state": {"method": "r²SCAN", "program": "dft", "energy_above_hull_meV_per_atom": 34, "magnetic_order": "none"}, "notes_on_the_results": {"notes": ["The plasma frequency is 5.82 eV along a, 4.71 along c and 4.08 along b, with a root mean square of 4.92. On their own k-mesh, these sums have 0.27 states per eV and atom at the Fermi level.", "The resistivity times λ is 14.5 × 10⁻¹⁶ Ω m² along a, 19.8 along c and 26.2 along b, with a harmonic mean of 19.1.", "The remaining notes are on the crystal's structure and ground state.", "The crystal lies 34 meV per atom above another structure of this formula, one from Alexandria in space group I4/mcm."]}, "run_times": {"this_property": ["r²SCAN single point with band energies, 7 runs (12 atoms, 192 k-points): from 10 s (bands at 64 k-points) to 60 s (bands at 320 k-points) on 16 vCPUs, summing to 3.1 min.", "BoltzTraP2, band interpolation and Boltzmann transport, 4 runs (12 atoms, 9 bands): from 7 s (64 irreducible k-points) to 14 s (918 irreducible k-points) on 4 vCPUs, summing to 45 s.", "Together these used 53 vCPU-minutes."]}}